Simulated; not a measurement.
{"formula": "La5Mg4In", "space_group": "P4/mmm", "property": "Bader charges", "method": {"name": "r²SCAN, with Bader's analysis of the density", "program": "our DFT code", "known_error": "In our tests on over 100 crystals, our DFT code's and VASP's mean charges of an element differed by 0.01 e in the median, and by about 0.3 e at most, in perchlorates, where our DFT code's match a calculation with all the electrons."}, "notes": ["Sites are numbered by element in the order of the structure's list, and are given only where an element's atoms differ by 0.05 e or more.", "A Bader charge is not an oxidation state: in a salt it's usually smaller, and in an alloy it also counts how the atoms share the space.", "Our own script averages the atoms' charges, and gives any maximum of the density on a bond between two like atoms of a non-metal or metalloid to those atoms.", "Electrons between the atoms, as in an electride, count as an atom's unless the density has a maximum there."], "caution": "The crystal's structure or ground state is in some doubt; see the notes after the results.", "structure": {"cell": {"a": 3.982, "c": 19.841}, "sites": [["La", "1a", 0, 0, 0], ["La", "2g", 0, 0, 0.2019], ["La", "2g", 0, 0, 0.4024], ["Mg", "2h", 0.5, 0.5, 0.1008], ["Mg", "2h", 0.5, 0.5, 0.2996], ["In", "1d", 0.5, 0.5, 0.5]], "relaxed_in": "r²SCAN", "starting_structure": "a calculated one from the Alexandria database"}, "values": {"mean_charges_e": {"La": 0.77, "Mg": -0.61, "In": -1.4}, "charges_of_unlike_sites_e": {"La1": 0.63, "La2": 0.65, "La3": 0.96}, "mean_basin_volumes_Å3": {"La": 31.4, "Mg": 30.0, "In": 37.8}}, "ground_state": {"method": "r²SCAN", "program": "our DFT code", "energy_above_hull_meV_per_atom": 21, "magnetic_order": "ferrimagnetic", "kind_of_order_is_decided_in_this_method": false}, "notes_on_the_results": {"notes": ["The remaining notes are on the crystal's structure and ground state.", "The magnetic order is undecided, since the lowest states are too close to rank with confidence. DFT often gives a metal weak moments that the real one lacks, so this one's may not be real."]}, "run_times": {"this_property": ["Our DFT code, r²SCAN single point with Bader charges (10 atoms, 324 k-points, spin-polarised): 32 s on 16 vCPUs (AMD EPYC)."]}}